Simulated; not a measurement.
{"material": "amorphous B₀.₈Ba₀.₂O₁.₄ on monolayer WSe₂", "family": "amorphous insulators on monolayer channels", "design": {"channel": "WSe2", "host": "B", "guest": "Ba", "share": 0.2, "nitrogen": 0}, "what": "one cell of amorphous B₀.₈Ba₀.₂O₁.₄", "formula": "Ba10B40O70", "method": "Quenched from the melt with the learned potential PET-MAD, which also gave the vibrations, and relaxed with its cell in r²SCAN (our DFT code). The gap with vibrations is from one snapshot, so its difference from the gap at rest is noisy. A gap is at Γ. It passes over one filled level for every 20 anions, and up to as many empty ones that are spread over fewer than ten atoms. The optical permittivity is from r²SCAN in VASP.", "check_against_measurements": {"summary": "This method failed its check, against 20 barriers for holes by photoemission on MoS₂ and WS₂ of one or more layers. A change of insulator was 1.31 eV off (root mean square), where 0.5 was allowed and predicting no change gives 1.28. The values were 1.0 eV off, and the worst, one each of TiO₂ and ZnO, 2.5 eV. Three changes of channel on silica were 0.95 eV off, against 0.57. Six conduction edges by internal photoemission were from 0.4 eV too low to 1.4 eV too high. These figures are from before hydrogen was tethered to the anions in the melt. The channel's gap, which the barrier for electrons subtracts, is unchecked, as are the density, the permittivity and the bonds.", "properties": {}}, "caveats": ["By our own rule, a cell is partly crystallised if its cations' strongest Bragg peak is over half a perfect crystal's. Glassy ones have 0.15 to 0.4 of it, and some lie between.", "The hybrid's gaps of these glasses can miss those of real films by about 2 eV either way. Silica's is 9.9 eV against a measured 8.9 (Afanas'ev and Stesmans, 2000)."], "quench_ps": 14.7, "partly_crystallised": false, "density_g_cm3": 2.796, "optical_permittivity_zz": 2.308, "gap_ev": {"r2scan": 5.36, "hse06": 6.359, "dielectric_dependent_pbe0": 8.848, "dielectric_dependent_pbe0_with_vibrations": 8.568}, "cations": {"B": {"anions_around": 3.075, "median_bond_angstrom": 1.384}, "Ba": {"anions_around": 7.1, "median_bond_angstrom": 2.773}}, "largest_force_left_ev_angstrom": 0.043, "structure_from_learned_potential": {"lattice_angstrom": [[12.072, 0.0, 0.0], [0.0, 12.072, 0.0], [0.0, 0.0, 12.072]], "sites_fractional": [["O", 0.8611, 0.9129, 0.8012], ["O", 0.3473, 0.3854, 0.0776], ["O", 0.4135, 0.5672, 0.7847], ["O", 0.2922, 0.9318, 0.9923], ["O", 0.6286, 0.0447, 0.5502], ["O", 0.2085, 0.5095, 0.4364], ["O", 0.0293, 0.2891, 0.0445], ["B", 0.5156, 0.5827, 0.7996], ["Ba", 0.3467, 0.3554, 0.353], ["Ba", 0.2275, 0.7007, 0.7849], ["O", 0.3176, 0.8591, 0.4417], ["O", 0.7178, 0.3325, 0.569], ["O", 0.2915, 0.7057, 0.5779], ["O", 0.6481, 0.8193, 0.4937], ["B", 0.2491, 0.3312, 0.0678], ["O", 0.6825, 0.1968, 0.4332], ["B", 0.7847, 0.0374, 0.2826], ["B", 0.9402, 0.1341, 0.2096], ["Ba", 0.8316, 0.663, 0.7214], ["Ba", 0.4886, 0.949, 0.3417], ["O", 0.8319, 0.8828, 0.5275], ["B", 0.3103, 0.7898, 0.5197], ["B", 0.0792, 0.2637, 0.1422], ["B", 0.8531, 0.9875, 0.0963], ["B", 0.7112, 0.0896, 0.4689], ["Ba", 0.7116, 0.5701, 0.0214], ["B", 0.8627, 0.9854, 0.565], ["O", 0.2858, 0.0996, 0.573], ["O", 0.4962, 0.8507, 0.6125], ["B", 0.9462, 0.9704, 0.7526], ["B", 0.2969, 0.1336, 0.4596], ["B", 0.7426, 0.4448, 0.5689], ["O", 0.4552, 0.1075, 0.8965], ["O", 0.6446, 0.3706, 0.0052], ["Ba", 0.2633, 0.055, 0.7971], ["Ba", 0.8165, 0.2421, 0.9686], ["B", 0.3589, 0.9712, 0.0763], ["O", 0.6043, 0.6024, 0.233], ["O", 0.6968, 0.8593, 0.8866], ["O", 0.6319, 0.802, 0.2353], ["B", 0.0928, 0.2858, 0.9405], ["O", 0.0941, 0.173, 0.8974], ["B", 0.5834, 0.114, 0.6262], ["O", 0.9267, 0.8942, 0.1133], ["O", 0.4659, 0.704, 0.291], ["B", 0.6295, 0.8461, 0.7973], ["O", 0.9193, 0.0911, 0.1075], ["O", 0.0347, 0.7456, 0.6668], ["O", 0.0346, 0.56, 0.8791], ["B", 0.3582, 0.4951, 0.1157], ["B", 0.5239, 0.6082, 0.3139], ["O", 0.8853, 0.6836, 0.9297], ["B", 0.9118, 0.7885, 0.1442], ["B", 0.4501, 0.2686, 0.6363], ["O", 0.714, 0.0166, 0.3701], ["O", 0.9479, 0.9897, 0.6416], ["O", 0.2038, 0.2106, 0.4596], ["O", 0.4229, 0.5615, 0.0469], ["B", 0.2031, 0.1852, 0.5739], ["O", 0.385, 0.3379, 0.5844], ["O", 0.3405, 0.8726, 0.7321], ["B", 0.5568, 0.7163, 0.2021], ["B", 0.7942, 0.9205, 0.8946], ["O", 0.5938, 0.2466, 0.8613], ["O", 0.8105, 0.9882, 0.9818], ["O", 0.5724, 0.3593, 0.4356], ["O", 0.4185, 0.0658, 0.0862], ["B", 0.4243, 0.6757, 0.0549], ["B", 0.9904, 0.6565, 0.9269], ["O", 0.5198, 0.2235, 0.043], ["O", 0.3126, 0.5266, 0.2101], ["O", 0.3722, 0.1232, 0.3844], ["O", 0.0788, 0.7275, 0.9618], ["O", 0.8355, 0.4801, 0.6149], ["B", 0.4475, 0.858, 0.7189], ["O", 0.548, 0.2199, 0.5865], ["O", 0.9181, 0.1671, 0.8015], ["B", 0.2852, 0.8314, 0.0677], ["O", 0.1571, 0.5202, 0.6381], ["B", 0.7416, 0.7852, 0.2542], ["O", 0.6745, 0.8288, 0.6914], ["O", 0.7657, 0.9899, 0.1822], ["B", 0.582, 0.2884, 0.9689], ["O", 0.876, 0.1058, 0.2989], ["O", 0.1887, 0.296, 0.1595], ["O", 0.0677, 0.7351, 0.461], ["Ba", 0.9316, 0.2726, 0.6204], ["O", 0.8751, 0.4444, 0.914], ["B", 0.6072, 0.8369, 0.5987], ["O", 0.8105, 0.7426, 0.173], ["O", 0.3321, 0.7321, 0.0214], ["B", 0.0124, 0.1222, 0.8381], ["O", 0.5683, 0.0901, 0.7341], ["B", 0.5163, 0.1705, 0.8103], ["O", 0.7901, 0.8031, 0.3556], ["O", 0.0514, 0.3665, 0.8614], ["O", 0.211, 0.311, 0.9641], ["O", 0.1477, 0.2244, 0.6583], ["O", 0.6174, 0.6005, 0.8159], ["O", 0.6651, 0.5155, 0.5161], ["O", 0.0352, 0.0099, 0.814], ["B", 0.7542, 0.8418, 0.4551], ["B", 0.0525, 0.7423, 0.5629], ["B", 0.184, 0.5208, 0.5371], ["B", 0.6391, 0.2813, 0.4956], ["O", 0.8201, 0.0832, 0.53], ["B", 0.4656, 0.1325, 0.0061], ["O", 0.023, 0.2114, 0.2249], ["O", 0.3549, 0.8896, 0.1558], ["Ba", 0.2219, 0.695, 0.3089], ["O", 0.1772, 0.8083, 0.1137], ["O", 0.4307, 0.2326, 0.7448], ["Ba", 0.27, 0.3891, 0.7653], ["B", 0.9808, 0.4554, 0.8874], ["B", 0.5839, 0.4698, 0.4517], ["O", 0.5188, 0.7269, 0.0913], ["O", 0.5065, 0.5367, 0.3991], ["B", 0.0876, 0.7572, 0.0708], ["O", 0.5182, 0.8457, 0.8098], ["O", 0.0053, 0.7215, 0.1439]]}, "structure_after_r2scan": {"lattice_angstrom": [[11.986, -0.177, 0.088], [-0.177, 12.185, 0.172], [0.088, 0.172, 11.903]], "sites_fractional": [["O", 0.8494, 0.9288, 0.8197], ["O", 0.3726, 0.3887, 0.0502], ["O", 0.4143, 0.566, 0.7966], ["O", 0.3021, 0.9208, 0.9904], ["O", 0.6409, 0.0611, 0.5628], ["O", 0.186, 0.4663, 0.3888], ["O", 0.0436, 0.2963, 0.0494], ["B", 0.5161, 0.5922, 0.8053], ["Ba", 0.3569, 0.3301, 0.3339], ["Ba", 0.2374, 0.702, 0.8166], ["O", 0.3174, 0.7675, 0.459], ["O", 0.7445, 0.3401, 0.5403], ["O", 0.2807, 0.6268, 0.6146], ["O", 0.6521, 0.8511, 0.4994], ["B", 0.2692, 0.3389, 0.045], ["O", 0.7061, 0.1937, 0.4196], ["B", 0.8112, 0.0318, 0.2998], ["B", 0.9684, 0.1254, 0.2158], ["Ba", 0.8163, 0.6979, 0.6947], ["Ba", 0.4642, 0.9164, 0.3688], ["O", 0.843, 0.9018, 0.5375], ["B", 0.3011, 0.7001, 0.54], ["B", 0.1048, 0.2588, 0.1366], ["B", 0.8596, 0.9909, 0.1052], ["B", 0.7304, 0.0973, 0.4854], ["Ba", 0.7104, 0.5732, 0.0181], ["B", 0.8751, 0.9995, 0.5819], ["O", 0.2637, 0.081, 0.5654], ["O", 0.4915, 0.8792, 0.6069], ["B", 0.942, 0.9842, 0.7773], ["B", 0.2797, 0.1167, 0.4508], ["B", 0.739, 0.4515, 0.5708], ["O", 0.4354, 0.1235, 0.8957], ["O", 0.641, 0.3757, 0.0002], ["Ba", 0.2523, 0.0547, 0.792], ["Ba", 0.8139, 0.2488, 0.0068], ["B", 0.3637, 0.9628, 0.0781], ["O", 0.6083, 0.6071, 0.2322], ["O", 0.6692, 0.9012, 0.8971], ["O", 0.6299, 0.8055, 0.2548], ["B", 0.0982, 0.3029, 0.9368], ["O", 0.1031, 0.1914, 0.8963], ["B", 0.5787, 0.1291, 0.6274], ["O", 0.9263, 0.894, 0.111], ["O", 0.4623, 0.6944, 0.2898], ["B", 0.6112, 0.8795, 0.8028], ["O", 0.9366, 0.0887, 0.1142], ["O", 0.045, 0.7143, 0.6682], ["O", 0.0331, 0.5691, 0.8913], ["B", 0.3841, 0.4911, 0.1005], ["B", 0.5207, 0.6, 0.3079], ["O", 0.8745, 0.6879, 0.904], ["B", 0.9056, 0.7894, 0.1459], ["B", 0.4375, 0.2656, 0.6186], ["O", 0.7423, 0.0073, 0.397], ["O", 0.9556, 0.9992, 0.6642], ["O", 0.1982, 0.202, 0.4502], ["O", 0.4502, 0.5703, 0.0412], ["B", 0.1913, 0.1738, 0.5663], ["O", 0.3785, 0.336, 0.5587], ["O", 0.3236, 0.8671, 0.7171], ["B", 0.5615, 0.721, 0.2078], ["B", 0.7768, 0.9437, 0.9089], ["O", 0.5634, 0.2758, 0.8489], ["O", 0.8001, 0.0022, 0.0005], ["O", 0.6086, 0.3607, 0.3981], ["O", 0.4261, 0.0561, 0.0863], ["B", 0.4378, 0.6809, 0.0591], ["B", 0.9801, 0.6667, 0.9159], ["O", 0.5393, 0.21, 0.0389], ["O", 0.3357, 0.5093, 0.1984], ["O", 0.3536, 0.0964, 0.3743], ["O", 0.0635, 0.7467, 0.9507], ["O", 0.8122, 0.4928, 0.6393], ["B", 0.4335, 0.871, 0.7108], ["O", 0.5312, 0.2172, 0.5726], ["O", 0.912, 0.1749, 0.8353], ["B", 0.286, 0.8254, 0.0721], ["O", 0.0891, 0.4446, 0.5771], ["B", 0.7423, 0.7955, 0.2681], ["O", 0.6653, 0.8666, 0.6999], ["O", 0.7791, 0.9921, 0.2014], ["B", 0.5769, 0.2952, 0.9614], ["O", 0.9079, 0.0938, 0.3121], ["O", 0.2189, 0.2853, 0.139], ["O", 0.0789, 0.6781, 0.4632], ["Ba", 0.9355, 0.2966, 0.6541], ["O", 0.8817, 0.4483, 0.957], ["B", 0.6061, 0.8732, 0.6011], ["O", 0.8043, 0.7472, 0.1843], ["O", 0.3355, 0.7239, 0.0361], ["B", 0.0106, 0.134, 0.8613], ["O", 0.5609, 0.1102, 0.7388], ["B", 0.4956, 0.1884, 0.8045], ["O", 0.7968, 0.8226, 0.3634], ["O", 0.0426, 0.3792, 0.8613], ["O", 0.2155, 0.3432, 0.9461], ["O", 0.1435, 0.2155, 0.6538], ["O", 0.6169, 0.6233, 0.8146], ["O", 0.6527, 0.5099, 0.5188], ["O", 0.0287, 0.0217, 0.8435], ["B", 0.7595, 0.888, 0.452], ["B", 0.0642, 0.6959, 0.5655], ["B", 0.1347, 0.4585, 0.4818], ["B", 0.6831, 0.294, 0.4555], ["O", 0.835, 0.0992, 0.5486], ["B", 0.4678, 0.1295, 0.0044], ["O", 0.0566, 0.1991, 0.2246], ["O", 0.3487, 0.8834, 0.163], ["Ba", 0.2192, 0.6622, 0.2894], ["O", 0.1725, 0.8004, 0.1085], ["O", 0.4081, 0.2351, 0.73], ["Ba", 0.2618, 0.408, 0.7217], ["B", 0.9795, 0.4645, 0.9062], ["B", 0.59, 0.4638, 0.4374], ["O", 0.5273, 0.7413, 0.0953], ["O", 0.5031, 0.5205, 0.39], ["B", 0.0774, 0.7609, 0.063], ["O", 0.4978, 0.8658, 0.8079], ["O", 0.994, 0.7192, 0.1367]]}, "run_times": ["r²SCAN and HSE06 on the channel in our DFT code, 2 runs (3 to 12 atoms): 24 to 45 s each on 16 vCPUs (AMD EPYC, Intel Xeon).", "melt, quench and vibrations of the glass with PET-MAD, 6 runs (120 atoms): 1,248 to 2,331 s each on 4 vCPUs (AMD EPYC, Intel Xeon).", "r²SCAN relaxation of the glass in our DFT code, 6 runs (120 atoms): 449 to 1,392 s each on 16 vCPUs (AMD EPYC, Intel Xeon).", "levels of the glass in our DFT code, once with HSE06 and twice with dielectric-dependent PBE0, 6 runs (120 atoms): 232 to 1,377 s each on 16 vCPUs (AMD EPYC, Intel Xeon).", "melt and quench of the film with PET-MAD, 16 runs (156 atoms): 1,257 to 3,129 s each on 4 vCPUs (AMD EPYC, Intel Xeon).", "relaxation of the sheet on the film with PET-MAD and D3, 16 runs (192 atoms): 306 to 1,503 s each on 4 vCPUs (AMD EPYC, Intel Xeon).", "r²SCAN+rVV10 relaxation of the stack in our DFT code, 16 runs (192 atoms): 70 to 248 s each on 16 vCPUs (AMD EPYC, Intel Xeon)."]}